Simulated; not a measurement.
{"formula": "Sn5TeSe4", "space_group": "C2/m", "property": "Seebeck coefficient against doping and temperature", "of": {"carriers": "electrons"}, "method": {"name": "Boltzmann equation at a constant relaxation time, on r²SCAN's bands with spin–orbit coupling and without rVV10", "program": "The DFT code and BoltzTraP2 26.3.1", "known_error": "In our tests on 18 doped crystals with gaps under 1 eV in r²SCAN, it missed 76 measured coefficients by 24 μV/K in the median, and nine in ten by under 100. Our checks add no k-points between the lines that a note describes, so a value can occasionally be off by several times what they show, above all where many bands cross near an edge, as in a supercell."}, "notes": ["Each mass is that of one parabolic band with as many electrons and the same conductivity or Seebeck coefficient. Those are of the electrons alone, and count the undoped crystal's own among them.", "The values without an axis are for grains of all orientations side by side. In so low a symmetry the axes are the conductivity's principal ones, which are found anew at each doping and temperature.", "While one sign of carrier conducts, the coefficient depends on how the relaxation time changes with energy, and not on its length. The second set of values has scattering in proportion to the density of states, which in doped crystals missed measurements by more, nearly always falling short, and sometimes had the wrong sign.", "The highest power factor is sought among the dopings of 10¹⁷ to 10²¹ per cm³ that give the coefficient the carriers' own sign, and leave the Fermi level within 0.5 eV of the gap.", "Doping only moves the Fermi level in the static crystal's bands, which is crude at 10²¹ per cm³. Phonon drag and polarons are left out, and whether the crystal can be so doped or so heated isn't calculated.", "The remaining notes are on the crystal's structure and ground state.", "The ground state's two gaps alone don't show whether spin–orbit coupling has inverted the bands."], "caution": "Some of these results are doubtful; see the notes after them.", "values": {"net_doping_per_cm3": [1e+18, 1e+19, 1e+20, 1e+21], "seebeck_coefficient_microvolt_per_K": {"300 K": [-261, -272, -104, -34], "600 K": [-40, -136, -174, -65], "900 K": [-3, -33, -171, -93]}, "seebeck_coefficient_with_scattering_by_density_of_states_microvolt_per_K": {"300 K": [-110, -224, -65, -2], "600 K": [66, -11, -111, -11], "900 K": [60, 45, -71, -26]}, "seebeck_coefficient_by_axis_microvolt_per_K": {"best conducting": {"300 K": [-270, -264, -99, -35], "600 K": [-42, -136, -168, -68], "900 K": [-1, -30, -170, -96]}, "second": {"300 K": [-265, -272, -104, -35], "600 K": [null, -142, -176, -67], "900 K": [2, -28, -172, -95]}, "third": {"300 K": [-248, -282, -108, -32], "600 K": [null, -130, -178, -61], "900 K": [-11, -41, -173, -89]}}, "conductivity_over_relaxation_time_1e18_per_ohm_m_s": {"300 K": [0.43, 2.4, 20, 110], "600 K": [3.7, 4.2, 17, 100], "900 K": [10, 10, 17, 98]}, "conductivity_over_relaxation_time_by_axis_1e18_per_ohm_m_s": {"best conducting": {"300 K": [0.47, 2.7, 21, 110], "600 K": [3.8, 4.3, 17, 110], "900 K": [10, 11, 17, 100]}, "second": {"300 K": [0.43, 2.4, 20, 110], "600 K": [3.6, 4.1, 17, 100], "900 K": [10, 10, 17, 99]}, "third": {"300 K": [0.39, 2.1, 19, 100], "600 K": [3.6, 4.0, 16, 100], "900 K": [10, 10, 17, 94]}}, "undoped_seebeck_coefficient_microvolt_per_K": {"300 K": -80, "600 K": -28, "900 K": 0}, "undoped_seebeck_coefficient_with_scattering_by_density_of_states_microvolt_per_K": {"300 K": 80, "600 K": 75, "900 K": 62}, "undoped_seebeck_coefficient_by_axis_microvolt_per_K": {"best conducting": {"300 K": -99, "600 K": -30, "900 K": 3}, "second": {"300 K": null, "600 K": -18, "900 K": 5}, "third": {"300 K": -51, "600 K": -35, "900 K": -8}}, "undoped_conductivity_over_relaxation_time_1e18_per_ohm_m_s": {"300 K": 0.34, "600 K": 3.7, "900 K": 10}, "undoped_conductivity_over_relaxation_time_by_axis_1e18_per_ohm_m_s": {"best conducting": {"300 K": 0.36, "600 K": 3.8, "900 K": 10}, "second": {"300 K": 0.33, "600 K": 3.6, "900 K": 10}, "third": {"300 K": 0.32, "600 K": 3.6, "900 K": 10}}, "undoped_carriers_of_each_sign_per_cm3": {"300 K": 7.9e+17, "600 K": 1e+19, "900 K": 3.3e+19}, "fermi_level_above_the_conduction_band_bottom_eV": {"300 K": [-0.07, -0.02, 0.07, 0.3], "600 K": [-0.1, -0.07, 0.04, 0.29], "900 K": [-0.11, -0.1, -0.01, 0.26]}, "conductivity_mass_in_electron_masses": {"300 K": [0.12, 0.12, 0.14, 0.26], "600 K": [0.15, 0.15, 0.17, 0.27], "900 K": [0.19, 0.19, 0.2, 0.29]}, "seebeck_mass_in_electron_masses": {"300 K": [0.85, 0.84, 0.81, 1.1], "600 K": [0.86, 0.86, 0.87, 1.1], "900 K": [0.92, 0.93, 0.94, 1.1]}, "highest_power_factor_over_relaxation_time_1e10_W_per_m_K2_s": {"300 K": 24, "600 K": 54, "900 K": 92}, "doping_at_that_power_factor_per_cm3": {"300 K": 4e+19, "600 K": 2e+20, "900 K": 5e+20}, "seebeck_coefficient_at_that_power_factor_microvolt_per_K": {"300 K": -161, "600 K": -140, "900 K": -124}, "gap_of_these_bands_eV": 0.15}, "structure": {"cell": {"a": 14.183, "b": 4.281, "c": 10.487, "beta": 119.41}, "sites": [["Sn", "2a", 0, 0, 0], ["Sn", "4i", 0.2036, 0, 0.8088], ["Sn", "4i", 0.3947, 0, 0.6088], ["Te", "2c", 0, 0, 0.5], ["Se", "4i", 0.2032, 0, 0.2926], ["Se", "4i", 0.4067, 0, 0.1067]], "relaxed_in": "r²SCAN+rVV10", "starting_structure": "a calculated one from the Alexandria database"}, "ground_state": {"method": "r²SCAN+rVV10", "program": "dft", "energy_above_hull_meV_per_atom": 40, "magnetic_order": "none"}, "notes_on_the_results": {"notes": ["The undoped crystal's own electrons and holes change the coefficient by 10 μV/K or more up to 10¹⁸ per cm³ at 300 K, up to 10¹⁹ at 600 K and up to 10²⁰ at 900 K, and the second set's often at heavier doping and lower temperature too. Those values hang on the gap, and on giving electrons and holes the same relaxation time. r²SCAN usually makes a gap too narrow. HSE06 gives these bands a gap of 0.14 eV.", "The bands have a gap of 0.15 eV, against a gap or overlap of under 0.05 eV without spin–orbit coupling.", "Within 0.3 eV of their bottom, the conduction bands have minima at a point near k = (0.35, 0.5, −0.41) (2 valleys), at a point near k = (0.92, 0.04, −0.47) (one valley, 0.01 eV higher) and at a point near k = (0.04, 0, −0.41) (2 valleys, 0.02 eV higher). Here k is in the reciprocal axes of the conventional cell. Valleys with a barrier of under 15 meV between them count as one. Where two bands cross, the interpolation can make the crossing look like a valley.", "The sums count the calculated bands' states within 1.2 eV of the band edges, with BoltzTraP2's limit on the Fermi function's argument (fd._FD_XMAX) set to 60. For the second set, our script finds the mean squared velocity at each energy in bins of 0.005 meV, on up to eight randomly shifted k-meshes.", "BoltzTraP2 interpolated the bands from 3,171 k-points that symmetry leaves distinct, and misses further points near the edges by about 1 meV. The crystal's lattice planes lie up to 9.1 Å apart, so each k-point near a band edge was put on a line of 12 across the zone, at right angles to those planes. As a check, the sums were repeated with lines of half as many, and with a Fourier series that is smoother from one line to the next, and on a coarser mesh of the interpolated bands, each time with other random shifts. That changes the given tables of Seebeck coefficients and conductivities by 5% or less, with a coefficient's size taken as at least 86 μV/K and at most 500. Any that it changes by over 5%, or doesn't give, is null, as is an axis's coefficient wherever its conductivity is. So is any mass or power factor that rests on one, or itself changes by over 10%, or whose best doping isn't settled.", "If the real crystal has a gap, even HSE06 may leave it too narrow or closed, since the structure was relaxed without one, which can move the bonds that set it.", "The undoped values hang on the gap, and the coefficient above all on the assumption that electrons and holes have the same relaxation time. At 300 and 600 K the two sets disagree even in its sign, so the bands alone don't settle it.", "The remaining notes are on the crystal's structure and ground state.", "The ground state's bands, in r²SCAN+rVV10, touch or overlap only slightly, and that functional can close a real gap."]}, "run_times": {"this_property": ["r²SCAN single point, 2 runs (10 atoms): 11 s (36 k-points) and 22 s (144 k-points) on 4 vCPUs (Intel Xeon).", "r²SCAN single point with band energies, 3 runs (10 atoms, 108 k-points): from 9 s (bands at 64 k-points) to 13 s (bands at 141 k-points) on 16 vCPUs, summing to 32 s.", "r²SCAN single point with band energies (10 atoms, 108 k-points, bands at 12 k-points): 20 s on 4 vCPUs (Intel Xeon).", "r²SCAN+SOC single point with band energies, 6 runs (10 atoms, 81 k-points): from 23 s (bands at 43 k-points) to 81 s (bands at 242 k-points) on 16 vCPUs, summing to 4.7 min.", "r²SCAN+SOC single point with band energies, 10 runs (10 atoms, 81 k-points): from 57 s (bands at 239 k-points) to 5.6 min (bands at 238 k-points) on 16 vCPUs (Intel Xeon), summing to 22 min.", "BoltzTraP2, band interpolation and Boltzmann transport, 3 runs (10 atoms, 9 bands): from 2.3 min (2,391 irreducible k-points) to 3.1 min (3,171 irreducible k-points) on 16 vCPUs (AMD EPYC), summing to 8.2 min.", "BoltzTraP2, band interpolation and Boltzmann transport (10 atoms, 9 bands, 3,171 irreducible k-points): 96 s on 4 vCPUs (AMD EPYC).", "BoltzTraP2, band interpolation and search for valleys (10 atoms, 9 bands, 788 irreducible k-points): 21 s on 4 vCPUs (Intel Xeon).", "Together these used 9.8 vCPU-hours."]}}